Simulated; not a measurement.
{"series": "A molecule breaks one of a surface atom's bonds (the etchant: CHF₃; the proton's relay: none; the surface: α-cristobalite SiO₂(101) with 4.9 single silanols per nm²; the site: 1; the atom's end groups at first: F; the kind of bond: one to the solid; the earlier steps' gas: HF)", "what_changes": "the number of earlier steps on that atom", "about": "These values are gathered from the members' own records, and the series may have further members that aren't given here. A pair of members is compared in the methods that have both. The methods disagree on it if two put it in opposite orders, each by more than any stated margin, and it's otherwise too close to tell if one is within that margin. Signs are counted likewise. A percentage is null where the mean size is within the margin. Agreement between methods doesn't show that they're right.", "quantities": [{"quantity": "the barrier from the lowest earlier minimum on the surface to the saddle, in eV", "methods_and_checks": ["Plane-wave PAW DFT on slabs in VASP 6.6.1, with no zero-point terms. A learned potential proposed the structures, r²SCAN+rVV10 converged them, and any other method is a single point on those. Where 17 saddles from the same search were set against experiments, mostly for small molecules on silicon and metals, r²SCAN+rVV10's energy from the gas was off by 0.38 eV on average (70% of their mean size), and too low in 16. Against seven measured activation energies of eliminations from silanes, halodisilanes and germanes in the gas, r²SCAN+rVV10 with zero-point terms was off by 0.18 eV on average (8%), and missed our mark on the changes between like reactions (0.28 eV off, or about 100% of their mean size). On those molecules ωB97M-V (7%) and CCSD(T) (5%) met our marks. The highest step of one atom's removal didn't predict the measured activation energies of eight whole etches of Si and SiO₂, and missed our mark. Three of those, all by halogens or their atoms, had a stage for which no path to a stable product was found, and the other five were off by 0.8 eV on average (about 80%). These checks, and any counts of repeated searches, are from calculations in our DFT code, another code. The quickest 26 of 28 steps that were searched afresh in both codes had the same sort of outcome, though in one a search found only a part of the path. Their r²SCAN+rVV10 barriers and other energies differed by a mean 0.018 eV (under 2%), and by at most 0.05 eV but for two reaction energies (0.13 and 0.28 eV), whose searches probably found different products. The other 2 weren't compared. RPBE has no dispersion term, so can put a state that dispersion binds, as it does a large adsorbed molecule, far too high. The methods' agreement is therefore also counted without it. A value “on a cluster” is a hybrid's on the slab, corrected to the named method on a cluster that is cut from it, and so isn't independent of that hybrid's."], "members": [{"member": "0, (*O)₃SiF, bond to *O (a back bond)", "r²SCAN+rVV10": 2.8, "CCSD(T) on a cluster": 3.18, "HSE06-D3(BJ)": 3.1, "rev-vdW-DF2": 2.73, "RPBE": 3.08, "ωB97M-V on a cluster": 3.0}, {"member": "1, (*O)₂SiF₂, bond to *O (a back bond)", "r²SCAN+rVV10": 2.3, "CCSD(T) on a cluster": 2.68, "HSE06-D3(BJ)": 2.61, "rev-vdW-DF2": 2.25, "RPBE": 2.62, "ωB97M-V on a cluster": 2.52}, {"member": "2, (*O)SiF₃, bond to *O (a back bond)", "r²SCAN+rVV10": 2.47, "HSE06-D3(BJ)": 2.82, "rev-vdW-DF2": 2.51, "RPBE": 3.4, "ωB97M-V on a cluster": 2.61}], "agreement": {"margin": 0.03, "all methods but CCSD(T) on a cluster and RPBE and ωB97M-V on a cluster": {"on_each_member's_sign": {"agree": 3, "disagree": 0}, "on_each_pair's_order": {"agree": 3, "disagree": 0}}, "all methods": {"on_each_member's_sign": {"agree": 3, "disagree": 0}, "on_each_pair's_order": {"agree": 2, "disagree": 1}}, "HSE06-D3(BJ) against r²SCAN+rVV10": {"on_each_member's_sign": {"agree": 3, "disagree": 0}, "on_each_pair's_order": {"agree": 3, "disagree": 0}, "mean_difference": 0.32, "mean_absolute_difference_as_percent_of_the_mean_size": 12.7, "mean_absolute_difference_in_changes_between_members_as_percent_of_their_mean_size": 10.0}, "rev-vdW-DF2 against r²SCAN+rVV10": {"on_each_member's_sign": {"agree": 3, "disagree": 0}, "on_each_pair's_order": {"agree": 3, "disagree": 0}, "mean_difference": -0.0267, "mean_absolute_difference_as_percent_of_the_mean_size": 2.1, "mean_absolute_difference_in_changes_between_members_as_percent_of_their_mean_size": 22.0}, "RPBE against r²SCAN+rVV10": {"on_each_member's_sign": {"agree": 3, "disagree": 0}, "on_each_pair's_order": {"agree": 2, "disagree": 1}, "mean_difference": 0.51, "mean_absolute_difference_as_percent_of_the_mean_size": 20.2, "mean_absolute_difference_in_changes_between_members_as_percent_of_their_mean_size": 130.0}, "ωB97M-V on a cluster against r²SCAN+rVV10": {"on_each_member's_sign": {"agree": 3, "disagree": 0}, "on_each_pair's_order": {"agree": 3, "disagree": 0}, "mean_difference": 0.187, "mean_absolute_difference_as_percent_of_the_mean_size": 7.4, "mean_absolute_difference_in_changes_between_members_as_percent_of_their_mean_size": 16.0}, "CCSD(T) on a cluster against r²SCAN+rVV10": {"on_each_member's_sign": {"agree": 2, "disagree": 0}, "on_each_pair's_order": {"agree": 1, "disagree": 0}, "mean_difference": 0.38, "mean_absolute_difference_as_percent_of_the_mean_size": 14.9, "mean_absolute_difference_in_changes_between_members_as_percent_of_their_mean_size": 0.0}}}, {"quantity": "the largest rise on the whole way from the reactants to the products, any desorption included, in eV", "methods_and_checks": ["Plane-wave PAW DFT on slabs in VASP 6.6.1, with no zero-point terms. A learned potential proposed the structures, r²SCAN+rVV10 converged them, and any other method is a single point on those. Where 17 saddles from the same search were set against experiments, mostly for small molecules on silicon and metals, r²SCAN+rVV10's energy from the gas was off by 0.38 eV on average (70% of their mean size), and too low in 16. Against seven measured activation energies of eliminations from silanes, halodisilanes and germanes in the gas, r²SCAN+rVV10 with zero-point terms was off by 0.18 eV on average (8%), and missed our mark on the changes between like reactions (0.28 eV off, or about 100% of their mean size). On those molecules ωB97M-V (7%) and CCSD(T) (5%) met our marks. The highest step of one atom's removal didn't predict the measured activation energies of eight whole etches of Si and SiO₂, and missed our mark. Three of those, all by halogens or their atoms, had a stage for which no path to a stable product was found, and the other five were off by 0.8 eV on average (about 80%). These checks, and any counts of repeated searches, are from calculations in our DFT code, another code. The quickest 26 of 28 steps that were searched afresh in both codes had the same sort of outcome, though in one a search found only a part of the path. Their r²SCAN+rVV10 barriers and other energies differed by a mean 0.018 eV (under 2%), and by at most 0.05 eV but for two reaction energies (0.13 and 0.28 eV), whose searches probably found different products. The other 2 weren't compared. RPBE has no dispersion term, so can put a state that dispersion binds, as it does a large adsorbed molecule, far too high. The methods' agreement is therefore also counted without it. A value “on a cluster” is a hybrid's on the slab, corrected to the named method on a cluster that is cut from it, and so isn't independent of that hybrid's."], "members": [{"member": "0, (*O)₃SiF, bond to *O (a back bond)", "r²SCAN+rVV10": 2.8, "CCSD(T) on a cluster": 3.18, "HSE06-D3(BJ)": 3.1, "rev-vdW-DF2": 2.73, "RPBE": 3.16, "ωB97M-V on a cluster": 3.0}, {"member": "1, (*O)₂SiF₂, bond to *O (a back bond)", "r²SCAN+rVV10": 2.3, "CCSD(T) on a cluster": 2.68, "HSE06-D3(BJ)": 2.61, "rev-vdW-DF2": 2.25, "RPBE": 2.8, "ωB97M-V on a cluster": 2.52}, {"member": "2, (*O)SiF₃, bond to *O (a back bond)", "r²SCAN+rVV10": 2.47, "HSE06-D3(BJ)": 2.82, "rev-vdW-DF2": 2.51, "RPBE": 3.45, "ωB97M-V on a cluster": 2.61}], "agreement": {"margin": 0.03, "all methods but CCSD(T) on a cluster and RPBE and ωB97M-V on a cluster": {"on_each_member's_sign": {"agree": 3, "disagree": 0}, "on_each_pair's_order": {"agree": 3, "disagree": 0}}, "all methods": {"on_each_member's_sign": {"agree": 3, "disagree": 0}, "on_each_pair's_order": {"agree": 2, "disagree": 1}}, "HSE06-D3(BJ) against r²SCAN+rVV10": {"on_each_member's_sign": {"agree": 3, "disagree": 0}, "on_each_pair's_order": {"agree": 3, "disagree": 0}, "mean_difference": 0.32, "mean_absolute_difference_as_percent_of_the_mean_size": 12.7, "mean_absolute_difference_in_changes_between_members_as_percent_of_their_mean_size": 10.0}, "rev-vdW-DF2 against r²SCAN+rVV10": {"on_each_member's_sign": {"agree": 3, "disagree": 0}, "on_each_pair's_order": {"agree": 3, "disagree": 0}, "mean_difference": -0.0267, "mean_absolute_difference_as_percent_of_the_mean_size": 2.1, "mean_absolute_difference_in_changes_between_members_as_percent_of_their_mean_size": 22.0}, "RPBE against r²SCAN+rVV10": {"on_each_member's_sign": {"agree": 3, "disagree": 0}, "on_each_pair's_order": {"agree": 2, "disagree": 1}, "mean_difference": 0.613, "mean_absolute_difference_as_percent_of_the_mean_size": 24.3, "mean_absolute_difference_in_changes_between_members_as_percent_of_their_mean_size": 124.0}, "ωB97M-V on a cluster against r²SCAN+rVV10": {"on_each_member's_sign": {"agree": 3, "disagree": 0}, "on_each_pair's_order": {"agree": 3, "disagree": 0}, "mean_difference": 0.187, "mean_absolute_difference_as_percent_of_the_mean_size": 7.4, "mean_absolute_difference_in_changes_between_members_as_percent_of_their_mean_size": 16.0}, "CCSD(T) on a cluster against r²SCAN+rVV10": {"on_each_member's_sign": {"agree": 2, "disagree": 0}, "on_each_pair's_order": {"agree": 1, "disagree": 0}, "mean_difference": 0.38, "mean_absolute_difference_as_percent_of_the_mean_size": 14.9, "mean_absolute_difference_in_changes_between_members_as_percent_of_their_mean_size": 0.0}}}, {"quantity": "the saddle's energy from the gas, in eV", "methods_and_checks": ["Plane-wave PAW DFT on slabs in VASP 6.6.1, with no zero-point terms. A learned potential proposed the structures, r²SCAN+rVV10 converged them, and any other method is a single point on those. Where 17 saddles from the same search were set against experiments, mostly for small molecules on silicon and metals, r²SCAN+rVV10's energy from the gas was off by 0.38 eV on average (70% of their mean size), and too low in 16. Against seven measured activation energies of eliminations from silanes, halodisilanes and germanes in the gas, r²SCAN+rVV10 with zero-point terms was off by 0.18 eV on average (8%), and missed our mark on the changes between like reactions (0.28 eV off, or about 100% of their mean size). On those molecules ωB97M-V (7%) and CCSD(T) (5%) met our marks. The highest step of one atom's removal didn't predict the measured activation energies of eight whole etches of Si and SiO₂, and missed our mark. Three of those, all by halogens or their atoms, had a stage for which no path to a stable product was found, and the other five were off by 0.8 eV on average (about 80%). These checks, and any counts of repeated searches, are from calculations in our DFT code, another code. The quickest 26 of 28 steps that were searched afresh in both codes had the same sort of outcome, though in one a search found only a part of the path. Their r²SCAN+rVV10 barriers and other energies differed by a mean 0.018 eV (under 2%), and by at most 0.05 eV but for two reaction energies (0.13 and 0.28 eV), whose searches probably found different products. The other 2 weren't compared. RPBE has no dispersion term, so can put a state that dispersion binds, as it does a large adsorbed molecule, far too high. The methods' agreement is therefore also counted without it. A value “on a cluster” is a hybrid's on the slab, corrected to the named method on a cluster that is cut from it, and so isn't independent of that hybrid's."], "members": [{"member": "0, (*O)₃SiF, bond to *O (a back bond)", "r²SCAN+rVV10": 2.41, "CCSD(T) on a cluster": 2.88, "HSE06-D3(BJ)": 2.79, "rev-vdW-DF2": 2.41, "RPBE": 3.16, "ωB97M-V on a cluster": 2.7}, {"member": "1, (*O)₂SiF₂, bond to *O (a back bond)", "r²SCAN+rVV10": 2.01, "CCSD(T) on a cluster": 2.44, "HSE06-D3(BJ)": 2.38, "rev-vdW-DF2": 2.01, "RPBE": 2.8, "ωB97M-V on a cluster": 2.27}, {"member": "2, (*O)SiF₃, bond to *O (a back bond)", "r²SCAN+rVV10": 2.09, "HSE06-D3(BJ)": 2.52, "rev-vdW-DF2": 2.19, "RPBE": 3.45, "ωB97M-V on a cluster": 2.33}], "agreement": {"margin": 0.03, "all methods but CCSD(T) on a cluster and RPBE and ωB97M-V on a cluster": {"on_each_member's_sign": {"agree": 3, "disagree": 0}, "on_each_pair's_order": {"agree": 3, "disagree": 0}}, "all methods": {"on_each_member's_sign": {"agree": 3, "disagree": 0}, "on_each_pair's_order": {"agree": 2, "disagree": 1}}, "HSE06-D3(BJ) against r²SCAN+rVV10": {"on_each_member's_sign": {"agree": 3, "disagree": 0}, "on_each_pair's_order": {"agree": 3, "disagree": 0}, "mean_difference": 0.393, "mean_absolute_difference_as_percent_of_the_mean_size": 18.1, "mean_absolute_difference_in_changes_between_members_as_percent_of_their_mean_size": 15.0}, "rev-vdW-DF2 against r²SCAN+rVV10": {"on_each_member's_sign": {"agree": 3, "disagree": 0}, "on_each_pair's_order": {"agree": 3, "disagree": 0}, "mean_difference": 0.0333, "mean_absolute_difference_as_percent_of_the_mean_size": 1.5, "mean_absolute_difference_in_changes_between_members_as_percent_of_their_mean_size": 25.0}, "RPBE against r²SCAN+rVV10": {"on_each_member's_sign": {"agree": 3, "disagree": 0}, "on_each_pair's_order": {"agree": 2, "disagree": 1}, "mean_difference": 0.967, "mean_absolute_difference_as_percent_of_the_mean_size": 44.5, "mean_absolute_difference_in_changes_between_members_as_percent_of_their_mean_size": 152.5}, "ωB97M-V on a cluster against r²SCAN+rVV10": {"on_each_member's_sign": {"agree": 3, "disagree": 0}, "on_each_pair's_order": {"agree": 3, "disagree": 0}, "mean_difference": 0.263, "mean_absolute_difference_as_percent_of_the_mean_size": 12.1, "mean_absolute_difference_in_changes_between_members_as_percent_of_their_mean_size": 12.5}, "CCSD(T) on a cluster against r²SCAN+rVV10": {"on_each_member's_sign": {"agree": 2, "disagree": 0}, "on_each_pair's_order": {"agree": 1, "disagree": 0}, "mean_difference": 0.45, "mean_absolute_difference_as_percent_of_the_mean_size": 20.4, "mean_absolute_difference_in_changes_between_members_as_percent_of_their_mean_size": 10.0}}}, {"quantity": "the adsorption energy, in eV", "methods_and_checks": ["Plane-wave PAW DFT on slabs in VASP 6.6.1, with no zero-point terms. A learned potential proposed the structures, r²SCAN+rVV10 converged them, and any other method is a single point on those. Where 17 saddles from the same search were set against experiments, mostly for small molecules on silicon and metals, r²SCAN+rVV10's energy from the gas was off by 0.38 eV on average (70% of their mean size), and too low in 16. Against seven measured activation energies of eliminations from silanes, halodisilanes and germanes in the gas, r²SCAN+rVV10 with zero-point terms was off by 0.18 eV on average (8%), and missed our mark on the changes between like reactions (0.28 eV off, or about 100% of their mean size). On those molecules ωB97M-V (7%) and CCSD(T) (5%) met our marks. The highest step of one atom's removal didn't predict the measured activation energies of eight whole etches of Si and SiO₂, and missed our mark. Three of those, all by halogens or their atoms, had a stage for which no path to a stable product was found, and the other five were off by 0.8 eV on average (about 80%). These checks, and any counts of repeated searches, are from calculations in our DFT code, another code. The quickest 26 of 28 steps that were searched afresh in both codes had the same sort of outcome, though in one a search found only a part of the path. Their r²SCAN+rVV10 barriers and other energies differed by a mean 0.018 eV (under 2%), and by at most 0.05 eV but for two reaction energies (0.13 and 0.28 eV), whose searches probably found different products. The other 2 weren't compared. RPBE has no dispersion term, so can put a state that dispersion binds, as it does a large adsorbed molecule, far too high. The methods' agreement is therefore also counted without it. A value “on a cluster” is a hybrid's on the slab, corrected to the named method on a cluster that is cut from it, and so isn't independent of that hybrid's."], "members": [{"member": "0, (*O)₃SiF, bond to *O (a back bond)", "r²SCAN+rVV10": -0.39, "CCSD(T) on a cluster": -0.3, "HSE06-D3(BJ)": -0.31, "rev-vdW-DF2": -0.32, "RPBE": 0.07, "ωB97M-V on a cluster": -0.3}, {"member": "1, (*O)₂SiF₂, bond to *O (a back bond)", "r²SCAN+rVV10": -0.3, "CCSD(T) on a cluster": -0.24, "HSE06-D3(BJ)": -0.23, "rev-vdW-DF2": -0.24, "RPBE": 0.17, "ωB97M-V on a cluster": -0.25}, {"member": "2, (*O)SiF₃, bond to *O (a back bond)", "r²SCAN+rVV10": -0.39, "HSE06-D3(BJ)": -0.3, "rev-vdW-DF2": -0.32, "RPBE": 0.05, "ωB97M-V on a cluster": -0.28}], "agreement": {"margin": 0.03, "all methods but CCSD(T) on a cluster and RPBE and ωB97M-V on a cluster": {"on_each_member's_sign": {"agree": 3, "disagree": 0}, "on_each_pair's_order": {"agree": 2, "disagree": 0, "too_close_to_tell": 1}}, "all methods": {"on_each_member's_sign": {"agree": 0, "disagree": 3}, "on_each_pair's_order": {"agree": 1, "disagree": 0, "too_close_to_tell": 2}}, "HSE06-D3(BJ) against r²SCAN+rVV10": {"on_each_member's_sign": {"agree": 3, "disagree": 0}, "on_each_pair's_order": {"agree": 2, "disagree": 0, "too_close_to_tell": 1}, "mean_difference": 0.08, "mean_absolute_difference_as_percent_of_the_mean_size": 22.2, "mean_absolute_difference_in_changes_between_members_as_percent_of_their_mean_size": 22.2}, "rev-vdW-DF2 against r²SCAN+rVV10": {"on_each_member's_sign": {"agree": 3, "disagree": 0}, "on_each_pair's_order": {"agree": 2, "disagree": 0, "too_close_to_tell": 1}, "mean_difference": 0.0667, "mean_absolute_difference_as_percent_of_the_mean_size": 18.5, "mean_absolute_difference_in_changes_between_members_as_percent_of_their_mean_size": 11.1}, "RPBE against r²SCAN+rVV10": {"on_each_member's_sign": {"agree": 0, "disagree": 3}, "on_each_pair's_order": {"agree": 2, "disagree": 0, "too_close_to_tell": 1}, "mean_difference": 0.457, "mean_absolute_difference_as_percent_of_the_mean_size": 126.9, "mean_absolute_difference_in_changes_between_members_as_percent_of_their_mean_size": 33.3}, "ωB97M-V on a cluster against r²SCAN+rVV10": {"on_each_member's_sign": {"agree": 3, "disagree": 0}, "on_each_pair's_order": {"agree": 1, "disagree": 0, "too_close_to_tell": 2}, "mean_difference": 0.0833, "mean_absolute_difference_as_percent_of_the_mean_size": 23.1, "mean_absolute_difference_in_changes_between_members_as_percent_of_their_mean_size": 66.7}, "CCSD(T) on a cluster against r²SCAN+rVV10": {"on_each_member's_sign": {"agree": 2, "disagree": 0}, "on_each_pair's_order": {"agree": 1, "disagree": 0}, "mean_difference": 0.075, "mean_absolute_difference_as_percent_of_the_mean_size": 21.7, "mean_absolute_difference_in_changes_between_members_as_percent_of_their_mean_size": 33.3}}}, {"quantity": "the reaction energy, in eV", "methods_and_checks": ["Plane-wave PAW DFT on slabs in VASP 6.6.1, with no zero-point terms. A learned potential proposed the structures, r²SCAN+rVV10 converged them, and any other method is a single point on those. Where 17 saddles from the same search were set against experiments, mostly for small molecules on silicon and metals, r²SCAN+rVV10's energy from the gas was off by 0.38 eV on average (70% of their mean size), and too low in 16. Against seven measured activation energies of eliminations from silanes, halodisilanes and germanes in the gas, r²SCAN+rVV10 with zero-point terms was off by 0.18 eV on average (8%), and missed our mark on the changes between like reactions (0.28 eV off, or about 100% of their mean size). On those molecules ωB97M-V (7%) and CCSD(T) (5%) met our marks. The highest step of one atom's removal didn't predict the measured activation energies of eight whole etches of Si and SiO₂, and missed our mark. Three of those, all by halogens or their atoms, had a stage for which no path to a stable product was found, and the other five were off by 0.8 eV on average (about 80%). These checks, and any counts of repeated searches, are from calculations in our DFT code, another code. The quickest 26 of 28 steps that were searched afresh in both codes had the same sort of outcome, though in one a search found only a part of the path. Their r²SCAN+rVV10 barriers and other energies differed by a mean 0.018 eV (under 2%), and by at most 0.05 eV but for two reaction energies (0.13 and 0.28 eV), whose searches probably found different products. The other 2 weren't compared. RPBE has no dispersion term, so can put a state that dispersion binds, as it does a large adsorbed molecule, far too high. The methods' agreement is therefore also counted without it. A value “on a cluster” is a hybrid's on the slab, corrected to the named method on a cluster that is cut from it, and so isn't independent of that hybrid's."], "members": [{"member": "0, (*O)₃SiF, bond to *O (a back bond)", "r²SCAN+rVV10": 0.29, "CCSD(T) on a cluster": 0.43, "HSE06-D3(BJ)": 0.49, "rev-vdW-DF2": 0.48, "RPBE": 1.29, "ωB97M-V on a cluster": 0.43}, {"member": "1, (*O)₂SiF₂, bond to *O (a back bond)", "note": "It's to the lowest product found, which is at another bond or site than the path. The path's own is -0.09 eV in r²SCAN+rVV10.", "r²SCAN+rVV10": -0.21, "HSE06-D3(BJ)": -0.01, "rev-vdW-DF2": -0.09, "RPBE": 0.53}, {"member": "2, (*O)SiF₃, bond to *O (a back bond)", "note": "It's to the lowest product found. The path's own is -0.03 eV in r²SCAN+rVV10.", "r²SCAN+rVV10": -0.09, "HSE06-D3(BJ)": 0.01, "rev-vdW-DF2": -0.12, "RPBE": -0.18}], "agreement": {"margin": 0.03, "all methods but CCSD(T) on a cluster and RPBE and ωB97M-V on a cluster": {"on_each_member's_sign": {"agree": 1, "disagree": 0, "too_close_to_tell": 2}, "on_each_pair's_order": {"agree": 2, "disagree": 0, "too_close_to_tell": 1}}, "all methods": {"on_each_member's_sign": {"agree": 1, "disagree": 1, "too_close_to_tell": 1}, "on_each_pair's_order": {"agree": 2, "disagree": 1}}, "HSE06-D3(BJ) against r²SCAN+rVV10": {"on_each_member's_sign": {"agree": 1, "disagree": 0, "too_close_to_tell": 2}, "on_each_pair's_order": {"agree": 2, "disagree": 0, "too_close_to_tell": 1}, "mean_difference": 0.167, "mean_absolute_difference_as_percent_of_the_mean_size": 84.7, "mean_absolute_difference_in_changes_between_members_as_percent_of_their_mean_size": 20.0}, "rev-vdW-DF2 against r²SCAN+rVV10": {"on_each_member's_sign": {"agree": 3, "disagree": 0}, "on_each_pair's_order": {"agree": 2, "disagree": 0, "too_close_to_tell": 1}, "mean_difference": 0.0933, "mean_absolute_difference_as_percent_of_the_mean_size": 57.6, "mean_absolute_difference_in_changes_between_members_as_percent_of_their_mean_size": 44.0}, "RPBE against r²SCAN+rVV10": {"on_each_member's_sign": {"agree": 2, "disagree": 1}, "on_each_pair's_order": {"agree": 2, "disagree": 1}, "mean_difference": 0.55, "mean_absolute_difference_as_percent_of_the_mean_size": 310.2, "mean_absolute_difference_in_changes_between_members_as_percent_of_their_mean_size": 218.0}}}]}